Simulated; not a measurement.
{"formula": "Tl2FeCl3F", "space_group": "Immm", "property": "band gap", "method": {"name": "HSE06, without phonons or spin–orbit coupling, but for the values that name the coupling", "program": "dft", "known_error": "In our tests on 44 magnetic insulators of 3d metals, HSE06 missed the measured gap, mostly an edge of absorption, by 0.7 eV on average, and was usually too wide."}, "notes": ["Whether the gap is direct is judged in the zone of the magnetic cell, which is twice as large as the crystal's primitive cell and folds its bands.", "Excitations within a partly filled d shell can absorb light far below this gap.", "That is with the moments along c, and is only an estimate, since a magnet's band edges may be other states in the two methods.", "The remaining notes are on the crystal's structure and ground state.", "r²SCAN+U+rVV10 can choose the wrong magnetic order, or give one to a crystal that really has none."], "structure": {"cell": {"a": 3.974, "b": 5.081, "c": 16.435}, "sites": [["Tl", "4i", 0, 0, 0.3496], ["Fe", "2a", 0, 0, 0], ["Cl", "2d", 0.5, 0, 0.5], ["Cl", "4i", 0, 0, 0.1535], ["F", "2b", 0, 0.5, 0.5]], "relaxed_in": "r²SCAN+U+rVV10 (U = 2.5 eV on Fe)", "starting_structure": "a calculated one from the Alexandria database"}, "values": {"band_gap_eV": 2.75, "gap_type": "direct", "least_direct_gap_eV": 2.75, "band_gap_with_spin_orbit_eV": 2.49, "sizes_of_the_largest_moments_within_atomic_spheres_μB": {"Fe": 3.39}}, "ground_state": {"method": "r²SCAN+U+rVV10", "program": "dft", "energy_above_hull_meV_per_atom": 0, "band_gap_eV": 2.36, "band_gap_with_spin_orbit_eV": 2.09, "magnetic_order": "antiferromagnetic"}, "notes_on_the_results": {"notes": ["The gap with spin–orbit coupling is HSE06's, less the 0.26 eV that the coupling takes from the gap in r²SCAN+U+rVV10 on this structure."]}, "run_times": {"this_property": ["HSE06 single point with band energies, 2 runs (14 atoms, 24 k-points, bands at 3 k-points, spin-polarised): 16 to 21 s each on 16 vCPUs.", "PBEsol+U single point, 2 runs (14 atoms, 12 k-points, spin-polarised): 7 to 12 s each on 4 vCPUs (Intel Xeon).", "PBEsol+U search for the lowest filling of the orbitals (14 atoms, 12 k-points, spin-polarised, light settings): 34 s on 4 vCPUs (Intel Xeon).", "Together these used 13 vCPU-minutes."]}}